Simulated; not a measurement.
{"formula": "Ba2Mn2OSe2F2", "space_group": "I4/mmm", "property": "lattice thermal conductivity", "of": {"temperature_K": 600}, "method": {"name": "the phonons' Boltzmann equation with three-phonon, four-phonon and isotope scattering but none by spins, and wave-like tunnelling between branches, on forces from r²SCAN", "program": "The DFT code, phono3py 4.13 and FourPhonon 1.3, with our own scripts for the force constants", "known_error": "In our tests near 300 K, some in PBEsol, crystals that were too anharmonic for this method or had imaginary modes came out at 0.3 to 4 times the measured value."}, "notes": ["The crystal is taken as perfectly ordered, and any mixing of its elements on one kind of site, as in a solid solution, would usually lower the conductivity, and greatly if their masses differ widely.", "The forces are those of the antiferromagnetic state that was calculated, at 0 K. Heat that the spins carry is left out, and so is their scattering of phonons. That scattering would lower the lattice's part, above all where the spins are disordered. In our test at 300 K, MnF₂, MnO and MnTe, and NiO and Fe₂O₃ with a U, came out at 0.7 to 1.4 times their measured conductivities, but Cr₂O₃ at 3.4 times.", "Wavevectors q are in the reciprocal axes of the conventional cell.", "The remaining notes are on the crystal's structure and ground state.", "r²SCAN can choose the wrong magnetic order, or give one to a crystal that really has none."], "caution": "Some of these results are doubtful; see the notes after them.", "values": {"conductivity_W_per_m_K": null}, "structure": {"cell": {"a": 4.239, "c": 19.886}, "sites": [["Ba", "4e", 0, 0, 0.1715], ["Mn", "4c", 0, 0.5, 0], ["O", "2a", 0, 0, 0], ["Se", "4e", 0, 0, 0.4073], ["F", "4d", 0, 0.5, 0.25]], "relaxed_in": "r²SCAN", "starting_structure": "a calculated one from the Materials Project"}, "ground_state": {"method": "r²SCAN", "program": "dft", "energy_above_hull_meV_per_atom": 0, "magnetic_order": "antiferromagnetic"}, "notes_on_the_results": {"notes": ["The conductivity isn't settled, since at 600 K the calculated widths of its phonons are on average 8.3% of their frequencies, and we trust this perturbation theory only up to 8%. Without four-phonon scattering, whose calculated rates are unsure once they are so high, the mean width would be 4.8%. The fitted force constants give no imaginary phonon.", "The solution itself came to 1.18 W/(m K), as a mean over directions. That and the figures below may be far off, and count as no values. In our tests, crystals that were too anharmonic mostly came out at 0.4 to 0.9 times their measured conductivities, but CuI at 4 times. The force constants were fitted to the forces in 86 randomly displaced supercells, with Born charges found by perturbation theory with PBEsol+U, on the crystal as relaxed in that, with a U of 3.9 eV on Mn.", "By direction, the solution came to 1.38 W/(m K) in the plane of a and b, and 0.80 along c.", "The heat capacity is 2.05 MJ/(m³ K). In displacements as large as classical thermal motion's, the cubic forces are 29% of the harmonic ones. The strongest bonds set that figure, which says little of a loosely held atom. Over all the modes, most of which carry little heat, the phonons' widths are on average 8.3% of their frequencies, and would be 4.8% without four-phonon scattering. Four-phonon collisions make 25% of the scattering of those that carry the heat.", "Half of the heat is carried by phonons below 57 cm⁻¹, and nine tenths below 209, in a spectrum that reaches 417. Half is carried by free paths of over 4.2 nm, in modes that hold 2.1% of the heat capacity. Half is carried by phonons that are faster than 2.0 km/s, and half by those that live longer than 2.2 ps. These medians follow whichever modes still carry the heat, so more scattering can raise them.", "By frequency, in steps of 25 cm⁻¹ from zero, the shares of the heat are 19, 25, 24, 10, 6, 3, 1, 2, 4 and 4%, with 4% above 250. By branch, counted from the lowest at each wavevector, the first 6 carry 19, 21, 20, 6, 5 and 2%, and the other 21 together 27%.", "These are the 8 modes with the largest shares of the heat on this mesh of 1,014 wavevectors, each with its number of equivalent wavevectors, its frequency, speed and lifetime, and their joint share: branch 2 at q = (1/13, 0, 0), ×4, 17 cm⁻¹, 2.8 km/s, 29 ps, 4.2%; branch 3 at q = (1/13, 0, 0), ×4, 27 cm⁻¹, 4.4 km/s, 11 ps, 3.9%; branch 3 at q = (0, 0, 1/3), ×2, 21 cm⁻¹, 3.7 km/s, 30 ps, 3.5%; branch 1 at q = (1/13, 0, 1/3), ×8, 17 cm⁻¹, 2.0 km/s, 23 ps, 3.0%; branch 3 at q = (1/13, 0, 1/3), ×8, 36 cm⁻¹, 4.2 km/s, 4.6 ps, 2.6%; branch 2 at q = (1/13, 0, 1/3), ×8, 22 cm⁻¹, 2.6 km/s, 10 ps, 2.2%; branch 3 at q = (1/13, 1/13, 0), ×4, 40 cm⁻¹, 4.3 km/s, 5.2 ps, 1.5%; branch 1 at q = (1/13, 1/13, 1/3), ×8, 23 cm⁻¹, 2.2 km/s, 11 ps, 1.5%. The modes nearest Γ also stand for the longer waves that the mesh misses, so their shares, and those of the lowest frequencies, depend on the mesh. The four-phonon rates are sampled at random, so the lifetime and share of a mode that is scattered mostly that way can be far off.", "It would be 34% higher without four-phonon scattering, the same with one isotope of each element, and the same by relaxation times, which treat every collision as resisting the flow. Tunnelling between modes gives 21% of it, or 0.25 W/(m K), which is left out of the shares of the heat above. Our own correction for the longest sound waves, which phono3py's mesh samples poorly, gives 8% of the conductivity. In grains of 100 nm, whose walls scatter every phonon, it is 1.07 W/(m K), or 91% as much. Of the heat in those grains, tunnelling aside, half is carried below 61 cm⁻¹ and nine tenths below 217, and the lowest three branches carry 55%. With the bulk crystal's tunnelling, the conductivity within such a grain is 1.25 W/(m K) along a, 1.25 along b and 0.69 along c. Tunnelling isn't calculated again for the mean values without four-phonon scattering, with one isotope of each element and in grains, but is held at 0.25 W/(m K).", "By the fitted force constants, the lowest optical mode at Γ is 68 cm⁻¹, moving the atoms mostly along c, with 46% of its kinetic energy on Ba, 24% on Se, 16% on Mn and 13% on O; and the lowest mode of the waves that double the cell, at the zone-boundary point q = (0, 0, 1), is 41 cm⁻¹, moving the atoms mostly perpendicular to c, with 75% of its kinetic energy on Ba, 14% on Se and 11% on F.", "At 600 K its phonons are strongly damped. Heat then also shifts their frequencies, which is left out, and can change the value by a third or more.", "A separate calculation of its harmonic spectrum, by frozen waves, found no imaginary mode at its own wavevectors.", "The remaining notes are on the crystal's structure and ground state.", "Without a U, the gap in r²SCAN of a compound with moments on an open d shell can be several times too narrow."]}, "run_times": {"this_property": ["Drawing of randomly displaced supercells: 2 s on 4 vCPUs (AMD EPYC).", "r²SCAN single point, 90 runs (spin-polarised): from 12 s (36 atoms, 8 k-points) to 66 s (45 atoms, 2×2×2 k-mesh) on 16 vCPUs (AMD EPYC), summing to 33 min.", "PBEsol+U single point, 2 runs (9 atoms, spin-polarised): 7 s (64 k-points) and 18 s (243 k-points) on 4 vCPUs (AMD EPYC).", "PBEsol+U relaxation (9 atoms, 64 k-points, spin-polarised, 6 steps): 18 s on 4 vCPUs (AMD EPYC).", "PBEsol+U single point with band energies (9 atoms, 243 k-points, bands at 93 k-points, spin-polarised): 13 s on 16 vCPUs (AMD EPYC).", "PBEsol+U single point with band energies, 5 runs (9 atoms, 243 k-points, bands at 9 k-points, spin-polarised): 16 to 19 s each on 4 vCPUs (AMD EPYC), summing to 88 s.", "PBEsol+U DFPT permittivity and Born charges with their ground state (9 atoms, 100 k-points, 240-point k-mesh for the field's response in a reduced basis, 576-point k-mesh for the sum of the electric susceptibility, spin-polarised): 2.9 min on 16 vCPUs (AMD EPYC).", "phono3py and FourPhonon, phonon Boltzmann transport with three-phonon scattering and randomly sampled four-phonon processes, after a fit of force constants to given forces (9 atoms, 1,014 three-phonon q-points): 3.3 min on 16 vCPUs (AMD EPYC).", "Together these used 11 vCPU-hours."]}}